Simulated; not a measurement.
{"formula": "AgPoF6", "space_group": "Fm-3m", "property": "relaxed structure and formation energy", "method": {"name": "r²SCAN", "program": "our DFT code", "known_error": "On oxides and halides in our tests, it missed measured formation enthalpies by 0.07 eV per atom and volumes by 1% on average."}, "notes": ["A learned potential took the relaxation's first steps, and DFT finished it. No distortion of lower symmetry was looked for, except any that an order of spins or orbitals brings, so the crystal may be unstable against one.", "The values with spin–orbit coupling rest on a further run, with no atom moved. All the others leave it out. In our tests on six compounds, our DFT code and VASP differed by 0.01 eV per atom on average in the coupling's effect on the formation energy.", "The hull is built from a list of measured and predicted phases of these elements, in the same method. Most of those were relaxed by a learned potential and then loosely by DFT, which in a few left the potential's cell as it was.", "In our tests the cohesive energies of 22 transition metals missed by 0.4 eV per atom on average, and a compound carries its elements' errors in proportion.", "Without spin–orbit coupling, which lowers free atoms of Tl, Pb, Bi and Po, the cohesive energy is too high.", "The density takes Po's mass number as 209.", "The states at the Fermi level are averaged over about 0.1 eV.", "Nearly all the compounds of Po from which the hull is built are copies of like elements' compounds, so a missing competing phase is likelier than usual.", "Polonium has no stable isotope, so this crystal is radioactive.", "This is the lowest state found from five collinear starts."], "caution": "Some of these results are doubtful; see the notes after them.", "structure": {"cell": {"a": 8.678}, "sites": [["Ag", "4a", 0, 0, 0], ["Po", "4b", 0.5, 0.5, 0.5], ["F", "24e", 0.2579, 0, 0]], "relaxed_in": "r²SCAN", "before_relaxation": {"source": "a guess, made by putting other elements into another crystal's structure, with its cell estimated from like compounds, by learned potentials and a fit to DFT's volumes", "left_out_as_compressed": true, "compared_with": "the relaxed cell, which is over 3% larger"}}, "values": {"formation_energy_eV_per_atom": -1.904, "energy_above_hull_meV_per_atom": 60, "cohesive_energy_eV_per_atom": 3.19, "band_gap_eV": 0.0, "states_at_fermi_level_per_eV_per_atom": 0.17, "unenhanced_sommerfeld_coefficient_mJ_per_K2_per_mol_of_atoms": 0.41, "density_g_per_cm3": 4.38, "volume_Å3_per_atom": 20.42, "magnetic_order": "none", "formation_energy_with_spin_orbit_eV_per_atom": -1.803, "band_gap_with_spin_orbit_eV": 0.0, "states_at_fermi_level_with_spin_orbit_per_eV_per_atom": 0.17, "dimensions_of_bonding": 3, "is_polar": false, "nearest_neighbours_Å": {"Po–F": 2.1, "Ag–F": 2.24}, "neighbours": {"Ag": "6 F at 2.24 Å [AgF₆ octahedron]", "Po": "6 F at 2.10 Å [PoF₆ octahedron]", "F": "1 Po at 2.10 Å and 1 Ag at 2.24 Å (Po–F–Ag 180°)"}, "lowest_mixture_of_other_formulas": [{"formula": "PoF4", "space_group": "P2_1/c", "share_of_atoms": 0.625, "formation_energy_eV_per_atom": -2.345, "structure_is_by_analogy": true}, {"formula": "AgF2", "space_group": "Pbca", "share_of_atoms": 0.375, "formation_energy_eV_per_atom": -1.328, "structure_is_from": "the Materials Project"}], "energy_above_that_mixture_meV_per_atom": 60}, "notes_on_the_results": {"notes": ["The crystal's relaxation moved far from the starting structure.", "The crystal's relaxation began in space group P-1 with 8 atoms in the primitive cell, and ended within 0.03 Å of the higher symmetry of space group Fm-3m.", "Through its 6 F, Ag shares corners with 6 Po. Through its 6 F, Po shares corners with 6 Ag.", "The formation energy is relative to fcc Ag, simple cubic Po and F₂ molecules.", "Another structure of this formula, one built by analogy with a form of AgPbF₆, in space group P-1, is level with the crystal, and has nearly the same volume.", "In our runs, under 1% of the halogen-rich crystals that began from a measured structure were metals without moments. So the real crystal may distort, split its valences or take moments, and have a gap, though HSE06 seldom opened one in such a metal's own structure."]}, "run_times": {"relaxation_and_ground_state": ["The learned potential PET-MAD, first guess at the structure, which DFT may not use (8 atoms): 9 s on 4 vCPUs (Intel Xeon).", "Our DFT code, r²SCAN single point, 4 runs (8 atoms): from 21 s (144 k-points, light settings) to 79 s (80 k-points, spin-polarised) on 4 vCPUs (Intel Xeon), summing to 2.5 min.", "Our DFT code, r²SCAN single point, 5 runs (spin-polarised, light settings): from 14 s (8 atoms, 5×5×5 k-mesh) to 75 s (16 atoms, 72 k-points) on 16 vCPUs (Intel Xeon), summing to 3.0 min.", "Our DFT code, r²SCAN relaxation, 7 runs (8 atoms): from 77 s (6×6×6 k-mesh, 9 steps) to 16 min (294 k-points, spin-polarised, 33 steps) on 16 vCPUs (Intel Xeon), summing to 48 min.", "Our DFT code, r²SCAN single point with band energies (8 atoms, 7×7×7 k-mesh, bands at 722 k-points): 68 s on 16 vCPUs (Intel Xeon).", "Our DFT code, r²SCAN single point with density of states (8 atoms, 5×5×5 k-mesh, 10×10×10 k-mesh for the density of states): 27 s on 16 vCPUs (Intel Xeon).", "Our DFT code, r²SCAN+SOC single point with density of states (8 atoms, 5×5×5 k-mesh, 10×10×10 k-mesh for the density of states): 2.4 min on 16 vCPUs (Intel Xeon).", "Together these used 15 vCPU-hours."]}}